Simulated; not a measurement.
{"property": "core-level binding energies and their shifts (XPS)", "surface": "bare Si₀.₅Ge₀.₅(100), with buckled dimers (p(2×2))", "species": "H2S (hydrogen sulfide), after a reaction on the surface. It is split into SH (bonded to the surface's Si) and H (bonded to the surface's Ge). Within the adsorbate 1 S–H bond opened.", "structure_from": "r²SCAN+rVV10 in our DFT code relaxed it, after a search with a learned potential. That search was for the whole adsorbate and met this product on the way, so other products may lie lower, and the barrier to it wasn't calculated. In that functional it lies at -2.18 eV from the clean slab and the free adsorbate.", "series": ["Core levels of the products of the adsorption of the hydrides of Si, P, S and Cl on bare Si₀.₅Ge₀.₅(100), with buckled dimers (p(2×2)), changing the element", "Core levels of the products of the adsorption of H2S on the bare (100) faces of group IV, changing the crystal", "Core levels of the products of the adsorption of H2S on Si₀.₅Ge₀.₅(100), changing how the surface is ended"], "slab": "The slab was cut from the bulk crystal, with 7 atomic layers and an H-capped back. The lowest 2 layers and their H are held. Here its cell has 28 Si, 28 Ge, 18 H and S in all, on 1.22 nm², which makes 0.82 of the added species per nm². The alloy is one random arrangement, with each layer half Ge and every dimer Si–Ge, whereas Ge gathers at a real face.", "definition": "A binding energy is the energy that takes one electron out of that atom's core shell, with the other electrons relaxed and the nuclei held, as in the main line of an X-ray photoelectron spectrum (XPS). It counts from the clean face's vacuum level, with the substrate's own lines held where they are on the clean face, as spectra are aligned in practice. A measured spectrum counts from the sample's Fermi level, and so lies several eV lower, so it's the distances between the lines here, the substrate's included, that compare with one. A shift is this line less the other, so that a positive one is a higher binding energy. Its initial-state part is the change in the depth of the shell's Kohn–Sham level without a hole, and its final-state part is the rest, which is negative where the hole is better screened. Satellites, multiplets and vibrations are left out.", "method": "Plane-wave PAW DFT in VASP 6.6.1, in r²SCAN, HSE06 and PBEsol, all on that one structure, with a cutoff of 450 eV, real-space projectors, Gaussian smearing of 0.05 eV, a shifted 2×2 mesh, and the Coulomb kernel cut off across the vacuum. The PAW files are Si_GW, Ge_d, H and S_GW. Each energy is the difference of two self-consistent total energies, with and without the hole (ΔSCF). The hole is spherical and has no spin, and the rest of the core is frozen. The runs have no spin. The electron leaves the slab. Our own classical correction turns the thin slab, with a hole in every cell, into a thick solid with one hole. It treats the hole as a charge in a layered dielectric (after Komsa and Pasquarello, Phys. Rev. Lett. 110, 095505, 2013), whose permittivity is the slab's own answer to a field in r²SCAN. With a hole the bands' fillings are held, with few or no empty bands, so VASP's warnings of too few bands and of their order are expected. The energy is minimised until a step gains under 3 meV, or for at most 16 steps (twice, if those still gain over 30), in PBEsol from the ground state's orbitals, and then in each other functional from the last one's. That aims at the state which grows out of the ground state, though where the hole pulls an empty level down, electrons can drift into it. Ge's 3d shell is in the valence, so a hole in its 3p shell stands in for one in 3d. HSE06 took one point of that mesh, plus r²SCAN's change from there to the whole mesh. Charges are Bader's, from critic2, and count the hole's own. They're only a rough guide to a shift, since a hole makes its atom's basin swell, and the border between two atoms of one element moves easily. So a species' gain of Bader electrons overstates what the hole draws from the slab, most of all where its atom is bonded to the surface. A bond here is a distance within about 0.4 Å of the sum of two covalent radii.", "scale": "The calculation gives only differences, so each functional is made to match one measured line of each element, which no shift depends on: S 2p3/2 at 170.2 eV in H2S gas (as given by Jolly, 1980); Si 2p3/2 at 107.1 eV in SiH4 gas (our estimate from the 107.3 eV that Ozaki et al., 2016 give for Si 2p, which we take for the doublet's centre); Ge 3d5/2 at 36.85 eV in GeH4 gas (our estimate from the unresolved doublet's 36.9 eV in Perry and Jolly, 1973, on a later calibration).", "known_errors": "Our lab check was on bare and ended faces of Si, Ge, diamond and SiC, small organic molecules on Si and Ge, and bare III–V faces. r²SCAN missed 31 measured shifts between two lines of one element in one sample by 0.12 eV on average, or 25% of their mean size (HSE06 by 0.12 eV and PBEsol by 0.14 eV), and by 0.6 at most, and had the right sign in 24 of the 25 of 0.2 eV or more. It missed 6 distances between lines of unlike elements by 0.17 eV on average, or 0.06% (HSE06 by 0.16 eV and PBEsol by 0.24 eV), and by 0.3 at most. In a change of those from one species or surface to another it missed by 0.23 eV, or 25% of the changes' mean size. That met our own marks. It had no case like this one, with such a species on this sort of substrate, so these values' errors may be larger. On the molecules by which we chose the PAW files, r²SCAN's shifts differed on average from those of all-electron PySCF, whose whole core relaxes, by 0.29 eV for S (6%; 6 molecules; 0.05 eV in the final-state part alone), 0.18 eV for Si (7%; 6 molecules; 0.11 eV in the final-state part alone) and 0.04 eV for Ge (1%; 5 molecules; 0.10 eV in the final-state part alone). In tests on a few insulators and semiconductors, a line moved by 0.03 eV on average and 0.16 at most with the holes twice as far apart, at the same coverage (21 holes, in PBEsol); by 0.03 eV on average and 0.10 at most with a thicker slab (9 holes, in PBEsol); by 0.01 eV on average and 0.08 at most with a finer k-mesh (15 holes, in PBEsol); by 0.03 eV on average and 0.13 at most with a cutoff of 600 eV and exact projectors (9 holes, in r²SCAN). Between our thin slabs of one compound, the distance of the substrate's own lines from each other varies by up to about 0.4 eV (0.7 in SrTiO₃). No shift of a surface species from a free molecule was checked against measurements, and such a one also has the error of the face's vacuum level. The lines are for this coverage, and include the field of the species in the other cells. In three PBEsol tests outside metals, a quarter of the coverage moved a line by 0.14 to 0.37 eV, or 14 to 27% of the species' change to the vacuum level. A line also depends on its structure: bonds 0.02 Å shorter moved one molecule's Hf 4f by 0.22 eV.", "substrate": {"about": "Its own lines are of a hole on one atom near the clean slab's middle, which is only 4 Å under its outermost atoms, moved by their initial-state shifts to the mean of that element's atoms there.", "binding_energy_eV": {"Si 2p3/2": {"r²SCAN": 104.21, "HSE06": 104.23, "PBEsol": 104.29}, "Ge 3d5/2": {"r²SCAN": 33.92, "HSE06": 33.94, "PBEsol": 33.93}}, "standard_deviation_of_those_atoms'_levels_in_r²SCAN_eV": {"Si": 0.13, "Ge": 0.08}, "electronic_permittivity_in_the_slab's_middle_in_r²SCAN": 13.7, "change_of_the_vacuum_level_from_the_clean_face's_in_r²SCAN_eV": 0.0}, "lines": [{"line": "S 2p3/2", "atom": "S1", "which_is": "S in SH, bonded to H, and to Si of the surface", "atoms_like_it_with_itself": 1, "bond_lengths_ang": {"H": [1.35], "surface Si": [2.15]}, "height_over_the_clean_face's_outermost_heavy_atom_ang": 1.5, "binding_energy_eV": {"r²SCAN": 167.2, "HSE06": 167.15, "PBEsol": 167.15}, "shifts": [{"from": "free H2S's S bonded to 2 H", "eV": {"r²SCAN": -3.0, "HSE06": -3.05, "PBEsol": -3.05}, "initial-state_part_in_r²SCAN_eV": 0.08, "final-state_part_in_r²SCAN_eV": -3.08}], "in_r²SCAN": {"bader_charge_without_and_with_the_hole_e": [-0.61, -0.41], "species'_gain_of_bader_electrons_with_the_hole": 0.36, "correction_for_the_hole's_images_already_included_eV": 2.49}}, {"line": "Si 2p3/2", "atom": "Si2", "which_is": "surface Si bonded to 3 Ge, and to S of the species", "atoms_like_it_with_itself": 1, "bond_lengths_ang": {"Ge": [2.39, 2.4, 2.46], "species S": [2.15]}, "height_over_the_clean_face's_outermost_heavy_atom_ang": -0.5, "binding_energy_eV": {"r²SCAN": 104.67, "HSE06": 104.69, "PBEsol": 104.72}, "shifts": [{"from": "the substrate's own line", "eV": {"r²SCAN": 0.46, "HSE06": 0.47, "PBEsol": 0.43}, "initial-state_part_in_r²SCAN_eV": 0.3, "final-state_part_in_r²SCAN_eV": 0.16}], "in_r²SCAN": {"bader_charge_without_and_with_the_hole_e": [0.9, -0.1], "correction_for_the_hole's_images_already_included_eV": 2.27}}, {"line": "Ge 3d5/2", "atom": "Ge3", "which_is": "surface Ge bonded to H and 3 Si", "atoms_like_it_with_itself": 1, "bond_lengths_ang": {"H": [1.54], "Si": [2.41, 2.42, 2.46]}, "height_over_the_clean_face's_outermost_heavy_atom_ang": -0.4, "binding_energy_eV": {"r²SCAN": 34.13, "HSE06": 34.17, "PBEsol": 34.11}, "shifts": [{"from": "the substrate's own line", "eV": {"r²SCAN": 0.21, "HSE06": 0.23, "PBEsol": 0.19}, "initial-state_part_in_r²SCAN_eV": 0.01, "final-state_part_in_r²SCAN_eV": 0.2}], "in_r²SCAN": {"bader_charge_without_and_with_the_hole_e": [0.08, -0.52], "correction_for_the_hole's_images_already_included_eV": 2.25}}], "agreement_of_the_functionals": {"shifts_whose_sign_they_agree_on": 3, "shifts_whose_sign_they_disagree_on": 0, "their_mean_span": "0.04 eV, or 4% of the shifts' mean size"}, "clean_face's_top_atoms'_binding_energies_in_r²SCAN_eV": ["Ge bonded to Si and 2 Ge, 0.0 Å deep: 33.40", "Si bonded to 3 Ge, 0.9 Å deep: 104.36", "Ge bonded to 2 Si and Ge, 0.0 Å deep: 33.38", "Ge bonded to 3 Si, 0.1 Å deep: 33.32", "Si bonded to Si and 2 Ge, 0.9 Å deep: 104.31", "Si bonded to 2 Si and Ge, 0.9 Å deep: 104.28", "Ge bonded to Si and 3 Ge, 1.5 Å deep: 33.81", "Si bonded to Si and 3 Ge, 1.6 Å deep: 104.17"], "structure": {"about": "In Å, with z along the outward normal. The atoms with lines are numbered, and the rest of the species and the slab's nearest atoms follow.", "cell_ang": [[11.067, 0.0, 0.0], [0.0, 11.067, 0.0], [0.0, 0.0, 22.0]], "atoms": ["S1 0.00 0.00 0.00", "Si2 -0.63 0.59 -1.97", "Ge3 -2.40 2.29 -1.93", "H -1.06 -0.81 0.22", "H -2.84 2.69 -0.51", "Ge 1.19 1.66 -3.09", "Ge -1.64 -1.21 -3.19", "Si -1.51 4.18 -3.13", "Si -4.25 1.44 -3.24", "Ge -3.32 -2.14 -1.54", "Si -2.92 0.14 -4.72"]}, "run_times": ["the ground state of a slab in VASP, in PBEsol and then r²SCAN, with its answer to a field (75 atoms): 684 s on 16 vCPUs (AMD EPYC).", "the ground state of a slab in VASP, in PBEsol and then r²SCAN and then HSE06 (75 atoms): 1,289 s on 16 vCPUs (Intel Xeon).", "a core hole of a slab in VASP, in PBEsol and then r²SCAN, 3 runs (75 atoms): 381 to 615 s each on 16 vCPUs (AMD EPYC, Intel Xeon).", "a core hole of a slab in VASP, in PBEsol and then r²SCAN and then HSE06, 3 runs (75 atoms): 670 to 1,153 s each on 16 vCPUs (AMD EPYC)."]}